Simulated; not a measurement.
{"formula": "NaScGa2I6", "space_group": "R3", "property": "electric field gradients and quadrupole couplings", "method": {"name": "r²SCAN+rVV10", "program": "dft", "known_error": "In our tests on 74 crystals, 83 quadrupole couplings of various elements lay typically 10% from the measured ones, and within 25% four times in five, though small ones can be far off."}, "notes": ["The gradients are for atoms at rest. Vzz is the tensor's principal value of largest size. A coupling is the size of eQVzz/h, for the isotope's tabulated quadrupole moment Q (Stone, IAEA, INDC(NDS)-0833, 2021). A site's number counts its element's sites in the structure's order.", "Spin–orbit coupling is left out, which can move the gradients at and beside I. In our tests it moved some heavy elements' by next to nothing, and Bi's in Bi₂Se₃ by over half.", "The remaining notes are on the crystal's structure and ground state.", "The gap of a halide in r²SCAN+rVV10 is typically 25 to 35% too narrow, by our tests."], "caution": "Some of these results are doubtful; see the notes after them.", "structure": {"cell": {"a": 7.904, "c": 20.639}, "sites": [["Na", "3a", 0, 0, 0], ["Sc", "3a", 0, 0, 0.4947], ["Ga", "3a", 0, 0, 0.3023], ["Ga", "3a", 0, 0, 0.8096], ["I", "9b", 0.0131, 0.3868, 0.2387], ["I", "9b", 0.0495, 0.687, 0.0766]], "relaxed_in": "r²SCAN+rVV10", "starting_structure": "a calculated one from the Alexandria database"}, "values": {"sites": {"Na": {"Vzz_1e21_V_per_m2": 0.056, "asymmetry": 0.0, "isotope": "23Na", "quadrupole_coupling_size_MHz": 0.142, "highest_NQR_line_MHz": 0.071}, "Sc": {"Vzz_1e21_V_per_m2": -0.054, "asymmetry": 0.0, "isotope": "45Sc", "quadrupole_coupling_size_MHz": 0.285, "highest_NQR_line_MHz": 0.061}, "Ga1": {"Vzz_1e21_V_per_m2": 0.145, "asymmetry": 0.0, "isotope": "69Ga", "quadrupole_coupling_size_MHz": 0.598, "highest_NQR_line_MHz": 0.299}, "Ga2": {"Vzz_1e21_V_per_m2": 0.35, "asymmetry": 0.0, "isotope": "69Ga", "quadrupole_coupling_size_MHz": 1.43, "highest_NQR_line_MHz": 0.715}, "I1": {"Vzz_1e21_V_per_m2": -16.2, "asymmetry": 0.87, "Vzz_axis": "at 89° to its shortest bond (to Sc)", "isotope": "127I", "quadrupole_coupling_size_MHz": 270, "highest_NQR_line_MHz": 72.9}, "I2": {"Vzz_1e21_V_per_m2": -15.7, "asymmetry": 0.54, "Vzz_axis": "at 84° to its shortest bond (to Sc)", "isotope": "127I", "quadrupole_coupling_size_MHz": 261, "highest_NQR_line_MHz": 74.5}}}, "ground_state": {"method": "r²SCAN+rVV10", "program": "dft", "energy_above_hull_meV_per_atom": 91, "magnetic_order": "none"}, "notes_on_the_results": {"notes": ["By Löwdin's projections, I1's p orbital along the axis of Vzz holds 1.86 electrons, and the two across it 1.73 each on average; I2's p orbital along the axis of Vzz holds 1.85 electrons, and the two across it 1.74 each on average. These counts move charge from anions to cations, so they compare only between sites with like neighbours, and to about 0.03 electron. In our tests an imbalance of under 0.2 electron followed the gradient poorly.", "Where the asymmetry is near 1, Vzz's sign and axis say little."]}, "run_times": {"this_property": ["r²SCAN+rVV10 single point with electric field gradients (10 atoms, 5×5×5 k-mesh): 44 s on 4 vCPUs (Intel Xeon).", "r²SCAN+rVV10 single point (10 atoms, 5×5×5 k-mesh): 52 s on 4 vCPUs (Intel Xeon).", "Together these used 6.4 vCPU-minutes."]}}